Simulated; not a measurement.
{"formula": "Sr3TiNb2O9", "space_group": "P-3m1", "property": "magnetic moments under pressure", "method": {"name": "r²SCAN+U (U = 1.4 eV on Ti), from cells of slightly less and more volume with the shape and atoms relaxed, at 0 K", "program": "dft", "known_error": "In our tests of r²SCAN on three strongly magnetic metals, the net moment's fall with pressure was within 12% of the measured one in two of them, but three times too small in YFe₂, and in 29 crystals whose d ln m/d ln V was 1 or more, another meta-GGA found no magnetic order in half, and typically differed by a factor of two in the rest."}, "notes": ["The remaining notes are on the crystal's structure and ground state.", "r²SCAN+U can choose the wrong magnetic order, or give one to a crystal that really has none."], "caution": "The crystal's structure or ground state is in some doubt; see the notes after the results.", "values": {"log_moment_slope_with_log_volume": null, "hydrostatic_bulk_modulus_GPa": 186}, "structure": {"cell": {"a": 5.652, "c": 6.928}, "sites": [["Sr", "1a", 0, 0, 0], ["Sr", "2d", "1/3", "2/3", 0.3384], ["Ti", "1b", 0, 0, 0.5], ["Nb", "2d", "1/3", "2/3", 0.8286], ["O", "3e", 0.5, 0, 0], ["O", "6i", 0.1654, 0.8346, 0.6648]], "relaxed_in": "r²SCAN+U (U = 1.4 eV on Ti)", "starting_structure": "a calculated one from the Alexandria database"}, "ground_state": {"method": "r²SCAN+U", "program": "dft", "energy_above_hull_meV_per_atom": 2, "magnetic_order": "ferromagnetic", "kind_of_order_is_decided_in_this_method": false}, "notes_on_the_results": {"notes": ["With 2% less and more volume (steps of 0.02 in ln V), and the shape and atoms relaxed, in the same magnetic order, the pressure changes by +3.88 and −3.55 GPa, which is a bulk modulus of 186 GPa. Each 1% of volume changes a by 0.33% and c by 0.33%.", "The moments are too weak for a slope, at 0.000 μB per atom. From the squeezed cell to the stretched one, the integral of the spin density's size is 0.000, 0.000 and 0.000 μB per atom.", "The remaining notes are on the crystal's structure and ground state.", "The magnetic order is undecided, since the lowest states are too close to rank with confidence.", "The ground state's Fermi level lies about 0.9 eV above a gap of about 2.8 eV, with 2 electrons between them for every 15 atoms.", "The crystal comes out as a metal with its U, which suits insulators: a U favours moments, and an order of charges or orbitals that would open a gap can be missed."]}, "run_times": {"this_property": ["r²SCAN+U relaxation in a fixed cell, 10 runs (15 atoms, 525 k-points, spin-polarised, 4 steps): 25 to 56 s each on 16 vCPUs (AMD EPYC), summing to 5.8 min."]}}